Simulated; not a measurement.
{"formula": "RbSb", "space_group": "P2_1/c", "property": "effective masses", "method": {"name": "r²SCAN+rVV10 without spin–orbit coupling or phonons, as the bare bands' conductivity masses, averaged over each edge's carriers at 300 K", "program": "The DFT code and BoltzTraP2 26.3.1", "known_error": "In our tests against HSE06 with spin–orbit coupling, r²SCAN's mean masses were 8% off for the electrons of 12 semiconductors and 13% off for the holes of nine, which were mostly too light."}, "notes": ["A carrier's mass is the harmonic mean over directions.", "The distance to the next band is the least at one k-point, among the states within 0.1 eV of the edge.", "Spin–orbit coupling on its heavy atoms can change the masses markedly.", "Coordinates of k are in the reciprocal axes of the conventional cell.", "The remaining notes are on the crystal's structure and ground state.", "Without spin–orbit coupling, a narrow gap in r²SCAN+rVV10 of a compound of Sb, Te, Hg or Tl can be too wide as well as too narrow."], "values": {"electron_mass_mₑ": 0.51, "electron_masses_by_direction_mₑ": {"along b": 0.31, "normal to the ab plane": 0.74, "along a": 0.78}, "electron_density_of_states_mass_mₑ": 0.82, "effective_density_of_conduction_states_at_300_K_per_cm3": 1.9e+19, "conduction_bottom_at": "near k = (0.23, 0, 0.02)", "distance_to_the_next_conduction_band_eV": 0.31, "hole_mass_mₑ": 1.4, "hole_masses_by_direction_mₑ": {"along b": 0.55, "at 4° from a": 3.4, "at 4° from the normal to the ab plane": 12}, "hole_density_of_states_mass_mₑ": 3.0, "effective_density_of_valence_states_at_300_K_per_cm3": 1.3e+20, "valence_top_at": "near k = (0.13, 0, −0.51)", "distance_to_the_next_valence_band_eV": 0.0}, "structure": {"cell": {"a": 7.355, "b": 7.141, "c": 13.813, "beta": 114.13}, "sites": [["Rb", "4e", 0.2153, 0.0953, 0.3337], ["Rb", "4e", 0.2416, 0.6713, 0.5298], ["Sb", "4e", 0.3279, 0.172, 0.6282], ["Sb", "4e", 0.3279, 0.5948, 0.2843]], "relaxed_in": "r²SCAN+rVV10", "starting_structure": "a measured one from the Crystallography Open Database"}, "ground_state": {"method": "r²SCAN+rVV10", "program": "dft", "energy_above_hull_meV_per_atom": 0, "magnetic_order": "none"}, "run_times": {"this_property": ["r²SCAN+rVV10 single point with band energies, 7 runs (16 atoms, 36 k-points): from 14 s (bands at 1 k-point) to 56 s (bands at 320 k-points) on 16 vCPUs (AMD EPYC), summing to 4.3 min.", "BoltzTraP2, band interpolation and Boltzmann transport (16 atoms, 8 bands, 703 irreducible k-points): 23 s on 4 vCPUs (Intel Xeon).", "Together these used 71 vCPU-minutes."]}}